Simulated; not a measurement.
{"material": "amorphous As₂₇Si₂₃Se₅₀", "nominal_atomic_percent": {"As": 27.0, "Se": 50.0, "Si": 23.0}, "how_its_cells_were_made": "A learned potential (a NEP) cooled 6 melts of about 99 atoms (starting temperature 1200 K) at 0.7 K/ps, under 0.3 GPa, and another, PET-MAD, annealed them. VASP, in r²SCAN+rVV10 without spin, then relaxed each glass's atoms and volume at 0 K. The melts were cooled under a load, which was chosen to bring six trial glasses near their measured densities. So fast a quench leaves more disorder than a real glass has, and the composition may really crystallise or unmix.", "cell": "Number 5 of 6. One cell's values scatter about the glass's.", "atoms_in_the_cell": {"As": 28, "Se": 51, "Si": 23}, "structure": {"method": "A learned potential's quench, last relaxed in r²SCAN+rVV10 by our DFT code.", "cubic_cell_side_angstrom": 14.215, "positions_angstrom": {"As": [[6.92, 3.04, 14.15], [0.72, 7.39, 4.45], [5.97, 5.02, 1.13], [12.77, 2.6, 9.94], [3.7, 10.03, 9.57], [6.97, 1.68, 10.05], [11.34, 9.49, 5.49], [4.63, 11.08, 11.65], [7.91, 5.08, 2.68], [6.69, 3.55, 4.23], [2.21, 8.05, 2.6], [4.19, 4.92, 12.47], [2.17, 5.67, 1.81], [0.2, 11.79, 5.9], [6.01, 8.0, 12.17], [6.5, 8.23, 0.37], [5.75, 1.47, 1.51], [0.98, 4.68, 7.43], [2.61, 4.78, 5.52], [0.86, 4.99, 3.81], [0.52, 8.61, 0.83], [6.61, 5.56, 12.19], [0.1, 6.14, 0.41], [3.48, 2.43, 5.7], [6.84, 13.52, 10.87], [4.7, 3.46, 2.63], [13.29, 9.84, 7.09], [3.7, 7.35, 12.73]], "Se": [[5.13, 10.59, 4.02], [10.61, 4.71, 12.22], [8.19, 8.86, 4.0], [1.38, 11.13, 3.96], [6.37, 10.63, 0.72], [10.99, 0.38, 2.54], [13.09, 3.91, 6.41], [2.75, 8.96, 6.59], [3.6, 13.83, 3.19], [3.65, 2.63, 9.51], [8.87, 7.75, 0.25], [1.67, 11.29, 9.56], [6.53, 5.13, 9.8], [3.69, 12.67, 6.76], [6.29, 9.25, 7.28], [0.42, 0.24, 11.65], [9.87, 4.04, 8.47], [11.31, 13.86, 12.97], [2.24, 2.11, 0.04], [9.22, 2.81, 0.52], [0.06, 3.91, 11.34], [7.73, 12.3, 9.0], [10.09, 3.29, 4.45], [4.98, 7.0, 4.31], [10.16, 11.21, 1.33], [12.63, 13.02, 4.9], [3.2, 6.41, 8.92], [7.22, 1.48, 7.66], [12.2, 11.6, 8.31], [9.13, 12.72, 5.81], [11.78, 8.06, 12.56], [7.36, 1.34, 3.36], [12.84, 9.32, 2.08], [13.24, 11.12, 12.31], [0.18, 13.14, 1.04], [8.07, 6.14, 6.25], [4.46, 13.3, 10.67], [0.85, 0.73, 8.1], [10.81, 0.45, 8.11], [8.09, 13.69, 0.04], [8.86, 10.73, 12.05], [2.73, 10.93, 13.13], [0.37, 1.73, 3.47], [9.17, 1.45, 11.1], [11.46, 7.14, 5.03], [9.93, 9.23, 7.43], [9.03, 7.54, 10.49], [13.04, 2.39, 0.27], [0.66, 8.23, 11.15], [12.44, 5.67, 1.83], [12.57, 6.48, 9.24]], "Si": [[8.34, 11.4, 14.18], [4.7, 8.92, 5.64], [13.49, 13.21, 13.16], [12.9, 7.38, 3.28], [8.14, 8.42, 6.27], [7.24, 6.77, 4.22], [2.87, 7.96, 10.58], [10.26, 13.42, 0.73], [1.08, 10.45, 11.6], [9.53, 2.11, 2.72], [8.65, 13.92, 7.72], [0.41, 2.22, 12.83], [9.55, 8.6, 12.46], [2.19, 2.6, 7.7], [11.23, 12.94, 6.7], [0.5, 1.2, 1.26], [3.47, 11.97, 4.58], [1.71, 13.69, 6.43], [10.5, 3.21, 10.52], [12.14, 4.35, 8.43], [11.07, 6.56, 10.97], [4.28, 4.78, 10.11], [2.18, 0.81, 4.54]]}}, "density": {"method": "The volume that VASP's r²SCAN+rVV10 gave after the learned potential's quench.", "known_error": "It was about 4% under the measured density in 32 chalcogenide glasses and films.", "g_per_cm3": 3.91}, "thermal_conductivity": {"method": "Calculated by the harmonic theory of Allen and Feldman, in r²SCAN+rVV10 without spin, by our plane-wave PAW DFT code. That relaxed the cell's atoms again at its volume, to 0.003 eV/Å, and found its force constants by perturbation theory, at 300 eV and Γ. They were interpolated to 4×4×4 wavevectors, with the long-ranged forces of the Born charges. A mode's diffusivity sums its couplings to the others by the heat flux, and we gave that sum's delta function a Gaussian's standard deviation of 0.49 meV, which is four spacings of the lower half of the modes. The modes have Bose–Einstein statistics, and the structure is frozen at every temperature. Anharmonicity, the long free paths of sound waves, any electrons' heat and a film's interfaces are left out.", "known_error": "It usually reads low, and it failed its check on changes. For about 35 chalcogenide glasses and films at room temperature, it gave a median of about 0.75 of the measured value, and 0.6 to 1.15 for eight in ten. Most bulk selenides read about 0.7, as did Ge₂Sb₂Te₅, the best-measured film, while one laboratory's films and two Te-rich glasses mostly read high. It followed the changes among bulk Ge–Ga–Se glasses, but among like tellurides it did worse than assuming none. Other temperatures are unchecked, and many such glasses soften or crystallise below 600 K.", "cautions": ["Some of these results are doubtful; see the notes after them."], "at_300_k_w_per_m_k": 0.141, "along_x_y_and_z_at_300_k_w_per_m_k": [0.143, 0.177, 0.104], "by_temperature_w_per_m_k": {"100 K": 0.122, "150 K": 0.131, "200 K": 0.136, "250 K": 0.139, "300 K": 0.141, "400 K": 0.143, "500 K": 0.144, "600 K": 0.145}, "notes_on_the_results": {"cautions": ["In this cell, some interpolated modes away from Γ are imaginary, and are left out."]}}, "dielectric_response": {"method": "Perturbation theory in r²SCAN+rVV10 by our DFT code, on one shifted k-point, with the ions' part from the harmonic modes at Γ. One soft mode can dominate that part in a cell.", "known_error": "These weren't checked against measurements, and defect levels in a quenched cell's gap can inflate them. In 99 chalcogenide cells the electronic constant was a median 6% above that of a method in VASP, and the static one 9%. In this cell, the program warned that the k-points may be too few for this response.", "electronic_dielectric_constant": 6.8, "static_dielectric_constant": 8.69, "mean_born_charges_e": {"As": 0.42, "Se": -1.25, "Si": 2.25}}, "run_times": ["r²SCAN+rVV10 relaxation, perturbation theory with a field and Allen–Feldman sums in our DFT code (102 atoms): 647 s on 16 vCPUs (AMD EPYC)."]}